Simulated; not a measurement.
{"formula": "YZn3", "space_group": "Cmcm", "property": "electric field gradients and quadrupole couplings", "method": {"name": "r²SCAN", "program": "dft", "known_error": "In our tests on 74 crystals, 83 quadrupole couplings of various elements lay typically 10% from the measured ones, and within 25% four times in five, though small ones can be far off."}, "notes": ["The gradients are for atoms at rest. Vzz is the tensor's principal value of largest size. A coupling is the size of eQVzz/h, for the isotope's tabulated quadrupole moment Q (Stone, IAEA, INDC(NDS)-0833, 2021). A site's number counts its element's sites in the structure's order."], "caution": "Some of these results are doubtful; see the notes after them.", "structure": {"cell": {"a": 4.35, "b": 10.105, "c": 6.553}, "sites": [["Y", "4c", 0, 0.0913, 0.25], ["Zn", "4c", 0, 0.7958, 0.25], ["Zn", "8f", 0, 0.3774, 0.0593]], "relaxed_in": "r²SCAN", "starting_structure": "a calculated one from the Alexandria database"}, "values": {"sites": {"Y": {"Vzz_1e21_V_per_m2": 2.43, "asymmetry": 0.32}, "Zn1": {"Vzz_1e21_V_per_m2": 1.97, "asymmetry": 0.15, "Vzz_axis": "along c", "isotope": "67Zn", "quadrupole_coupling_size_MHz": 5.82, "highest_NQR_line_MHz": 1.74}, "Zn2": {"Vzz_1e21_V_per_m2": -2.12, "asymmetry": 0.5, "Vzz_axis": "at 27° to its shortest bond (to Zn)", "isotope": "67Zn", "quadrupole_coupling_size_MHz": 6.25, "highest_NQR_line_MHz": 1.79}}}, "ground_state": {"method": "r²SCAN", "program": "dft", "energy_above_hull_meV_per_atom": 0, "magnetic_order": "none"}, "notes_on_the_results": {"notes": ["At Y, a coarser mesh of k-points may change the gradient by up to a quarter, or by 0.04 × 10²¹ V/m² where it is small."]}, "run_times": {"this_property": ["r²SCAN single point with electric field gradients, 2 runs (8 atoms): 10 s (1,350 k-points) and 18 s (2,688 k-points) on 16 vCPUs (AMD EPYC)."]}}